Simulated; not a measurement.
{"formula": "Ca4GdO(BO3)3", "space_group": "Cm", "property": "relaxed structure and ground state", "method": {"name": "PBE+D3", "program": "dft", "in_general": "The crystal is relaxed with density functional theory in a plane-wave PAW code, using PBE+D3, with spin. That is PBE, a GGA functional, with the D3(BJ) correction for dispersion forces. DFT starts from a learned potential's guess (PET-MAD or PET-OMat) where that lies near the starting structure, and from the starting structure too where the guess goes far. A few collinear magnetic orders are tried wherever a moment survives, and the relaxation keeps the starting symmetry unless such an order lowers it. All this is at 0 K, for perfectly ordered crystals, without zero-point energy, spin–orbit coupling or a Hubbard U."}, "values": {"volume_Å3_per_atom": 12.51, "density_g_per_cm3": 3.76, "formation_energy_eV_per_atom": -3.055, "band_gap_eV": 3.47, "least_direct_gap_eV": 3.47, "magnetic_order": "antiferromagnetic", "net_spin_moment_μB_per_formula_unit": 0.0, "largest_atomic_spin_moment_μB": 6.77}, "structure": {"cell": {"a": 8.077, "b": 16.023, "c": 3.548, "beta": 101.2}, "sites": [["Ca", "4b", 0, 0.1126, 0], ["Ca", "4b", 0.1225, 0.3174, 0.3288], ["Gd", "2a", 0.3591, 0, 0.6721], ["B", "2a", 0.7339, 0, 0.3734], ["B", "4b", 0.3092, 0.1945, 0.7549], ["O", "2a", 0.185, 0, 0.0921], ["O", "2a", 0.559, 0, 0.2751], ["O", "4b", 0.1511, 0.1721, 0.5566], ["O", "4b", 0.32, 0.4251, 0.4221], ["O", "4b", 0.328, 0.2692, 0.9516], ["O", "4b", 0.4475, 0.1427, 0.7524]], "relaxed_in": "PBE+D3", "starting_structure": "a measured one from the Crystallography Open Database", "before_relaxation": {"space_group": "Cm", "cell": {"a": 8.078, "b": 15.981, "c": 3.552, "beta": 101.26}, "sites": [["Ca", "4b", 0, 0.1127, 0], ["Ca", "4b", 0.1203, 0.3184, 0.3258], ["Gd", "2a", 0.3585, 0, 0.6737], ["B", "2a", 0.7347, 0, 0.3748], ["B", "4b", 0.3076, 0.1944, 0.7556], ["O", "2a", 0.1844, 0, 0.0949], ["O", "2a", 0.5609, 0, 0.2824], ["O", "4b", 0.151, 0.1724, 0.5591], ["O", "4b", 0.3196, 0.4254, 0.4227], ["O", "4b", 0.3275, 0.2684, 0.951], ["O", "4b", 0.4447, 0.143, 0.7518]]}}, "measured": ["Measured at an unlisted temperature: a = 8.078 Å, b = 15.981 Å, c = 3.552 Å and β = 101.26° (Mougel et al., Journal of Materials Chemistry, 1998; COD 7209446). The relaxed volume is 0.2% larger. In the measured cell, the relaxed fractional coordinates put every atom within 0.03 Å of its measured place."], "notes_on_the_results": {"notes": ["Relaxed Ca₄GdO(BO₃)₃: space group Cm, 18 atoms in the primitive cell, 12.51 Å³ per atom, 3.76 g/cm³", "Neighbours: Ca1 has 6 O at 2.32 to 2.37 Å [CaO₆ octahedron, angles 80 to 101°]. Ca2 has 7 O at 2.33 to 2.85 Å [1 more O at 2.97 Å]. Gd has 6 O at 2.24 to 2.42 Å [GdO₆ octahedron, angles 76 to 104°; 2 more O at 3.21 Å]. B1 and B2 have 3 O at 1.38 to 1.39 Å. O1 has 2 Gd at 2.24 and 2.26 Å and 2 Ca at 2.32 Å. O2 has 1 B at 1.39 Å and 2 Gd at 2.34 and 2.42 Å. O3 and O4 have 1 B at 1.38 Å and 3 Ca at 2.32 to 2.46 Å. O5 has 1 B at 1.38 Å and 4 Ca at 2.33 to 2.85 Å. O6 has 1 B at 1.39 Å, 2 Ca at 2.34 Å and 1 Gd at 2.40 Å. The shortest Ca–B distance is 2.75 Å, Ca–Ca 3.55 Å, Gd–Gd 3.55 Å and Ca–Gd 3.79 Å.", "Formation energy: −3.055 eV per atom, from fcc Ca (space group Fm-3m), hcp Gd (space group P6_3/mmc, antiferromagnetic in PBE+D3, unlike the real metal), α-rhombohedral B (space group R-3m) and O₂ molecules.", "Magnetism: antiferromagnetic, with no net moment. Spins are opposed in all of the Gd–Gd pairs at 3.55 Å. The spins form alternating (1 1 −1) layers, 3.4 Å apart. The moments within atomic spheres, whose radii are about 0.4 of each atom's shortest bond and so grow with it, are Gd ±6.77 μB.", "This is the lowest state found from seven collinear starts. On the structure relaxed from parallel spins, rougher runs with fewer k-points give the states these energies in meV per Gd, by the share of Gd–Gd pairs that are opposed: this order (all at 3.55 Å, all at 8.08 Å and half at 8.97 Å), −3.7; all at 3.55 Å, none at 8.08 Å and none at 8.97 Å, −3.7; all at 3.55 Å, none at 8.08 Å and all at 8.97 Å, −3.7; half at 3.55 Å, all at 8.08 Å and half at 8.97 Å, −1.9; parallel, 0. With the full k-points, and relaxed only where that promised a gain, this state lies 3.6 meV per Gd below parallel spins. Relaxing this order promised next to no gain, so its structure is the one to which the parallel start relaxed. The list leaves out further states, from 0.0 up.", "Band gap (PBE+D3): 3.47 eV, direct. That is in the zone of the magnetic cell, which is twice as large as the crystal's primitive cell and folds its bands."]}, "run_times": {"this_calculation": ["PBE+D3 single point, 7 runs (spin-polarised): from 17 s (36 atoms, 16 k-points, light settings) to 60 s (18 atoms, 48 k-points) on 4 vCPUs, summing to 3.8 min.", "PBE+D3 single point, 5 runs (spin-polarised): from 8 s (36 atoms, 24 k-points, light settings) to 39 s (36 atoms, 96 k-points) on 16 vCPUs (AMD EPYC), summing to 2.1 min.", "PBE+D3 relaxation (18 atoms, 48 k-points, spin-polarised, 9 steps): 36 s on 16 vCPUs (AMD EPYC).", "PBE+D3 single point with band energies, 2 runs (36 atoms, 96 k-points, spin-polarised): 58 s (bands at 29 k-points) and 2.4 min (bands at 106 k-points) on 16 vCPUs (AMD EPYC).", "s-dftd3, D3 dispersion energies at several volumes (18 atoms): 1 s on 4 vCPUs (Intel Xeon).", "Together these used 1.9 vCPU-hours."]}}